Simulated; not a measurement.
{"step": "Co(CH2CHCH2)(CO)* → Co(CH2CHCH2)* + CO*", "face": "CoSi₂(110)", "about": "Part of a network of reactions for the thermal atomic layer deposition of CoSi2 on itself. The slab was cut from the crystal at rev-vdW-DF2's lattice (a = 5.349 Å), and is 7.6 Å thick, with its lowest 60% of atoms held and Co and Si outermost. In rev-vdW-DF2 its surface energy is 16% above that of the lowest face that was tried, (111), at chemical potentials midway between those of the film's equilibria with its two neighbouring solids. In rev-vdW-DF2's tests of this slab with Cl, CO and an adatom, a finer k-mesh than the energies' moved an energy of adsorption by up to 0.03 eV (1.8%), a wider cell (where the site was the same) by 0.02 eV (1.3%), and more held layers by 0.03 eV (1.8%), where the percentages are of those energies' mean size.", "method": "Plane-wave PAW DFT in our DFT code. rev-vdW-DF2 made the structures and vibrations, from starts that learned potentials proposed, and r²SCAN+rVV10, optB88-vdW and RPBE are single points on those structures. optB88-vdW is close kin to rev-vdW-DF2, so their agreement shows little, and RPBE has no dispersion, so it binds large fragments too weakly. A star marks what is adsorbed. Each fragment is alone in its cell on a clean face, where a film that grows is crowded and rough. Energies are electronic, with no zero-point energy unless they say so. The slab is Co30Si60, with its lowest 54 atoms held, in a cell of 1.21 nm² by 25 Å, with a dipole correction. Its k-mesh is 2×2 shifted for structures and 3×3 shifted for energies, which are extrapolated from a Gaussian smearing of 0.2 eV. Each energy had a search for lower electronic states. rev-vdW-DF2's also tested for a magnet, and the other methods have spin only where it found one. Wavenumbers are with the slab held still, so by the reduced mass the stretch of a bond to one of its atoms is too low, by up to about half where that atom is much the lighter. Reactants and products are each at their lowest found, and apart, from runs that aren't among those timed here. Atoms count as bonded within 1.22 times the sum of their covalent radii plus 0.1 Å, and hollows of different stacking aren't told apart.", "search": "The learned potential PET-MAD began 18 scans and 40 guesses with the bonds half made, and refined the lowest, which it also tried at 24 other places. Another learned potential climbed from 32 copies of the lowest tops. DFT tried 3 of the lowest paths, and a lower one may exist. Moves between sites and conformers are taken to be faster than the step. One calculator jumped between all these structures, which is the likely cause of any warning on its trajectory's energy.", "known_errors": ["Against 15 barriers of small molecules on Ru, Rh, Ir and NiAl, derived from measurements (three are those of functionals that match molecular beams, one of them RPBE), the mean absolute error was 0.41 eV (46% of the mean size) in rev-vdW-DF2, 0.50 (55%) in r²SCAN+rVV10, 0.35 (39%) in optB88-vdW and 0.16 (18%) in RPBE. On average rev-vdW-DF2 put the 7 from the gas 0.56 eV (77%) too low, the 5 splittings on the surface 0.29 eV (31%) too low and the 3 recombinations 0.28 eV (22%) too high. In rev-vdW-DF2, 29 differences between them of over 0.2 eV (0.87 on average) were 58% off, and 86% had the right sign. So rev-vdW-DF2 missed our pass mark (0.2 eV and 25%, with differences under 50% off and 85% right in sign). RPBE met it. Trends between faces are barely tested. No measured case had a halogen, a precursor or a large ligand, or was on Mo or a silicide.", "In all 26 whole reactions that were checked against tabulated enthalpies (of metal halides, carbonyls and RuO₄), all four methods put the way from the gaseous precursor to the film too far uphill, by a mean 1.6 to 1.9 eV a molecule (47% to 57% of the mean size). Their spread doesn't show this error, and how it's shared among the steps is unknown.", "A random 162 steps were searched again on PET-MAD alone, about three times as hard and from another seed. In rev-vdW-DF2 its top was over 0.1 eV lower (about 14% of a typical barrier) in 24, and that much higher in 11. Only 10 of the lower ones were converged saddles that lead to the products, and those were at most 0.5 eV lower.", "As a test of the program alone, VASP made r²SCAN+rVV10 single points on the same structures for 1099 steps of smaller fragments without spin. Its barriers differed from our DFT code's by a mean 0.004 eV (0.6% of their mean size), and by at most 0.03."], "outcome": "The top is a saddle that was converged on DFT's forces, with a negative curvature along its mode. DFT relaxations from its two sides gave the structures before and after it. Those could stop at 0.05 eV/Å, so either may be a shelf and no true minimum.", "top_above_the_reactants_eV": {"rev-vdW-DF2": 0.13, "r²SCAN+rVV10": 0.28, "optB88-vdW": 0.21, "RPBE": 0.27, "range": "0.15 eV, 67% of their mean size (0.15 eV without RPBE)"}, "reaction_energy_eV": {"rev-vdW-DF2": -1.06, "r²SCAN+rVV10": -0.98, "optB88-vdW": -1.03, "RPBE": -1.06, "range": "0.08 eV, 8% of their mean size (0.08 eV without RPBE)", "signs": "agree"}, "rates": {"about": "By transition-state theory, at kT/h over the highest in free energy of the top and the two sides, with no tunnelling, diffusion or count of equivalent paths. Where two fragments meet, a constant is per site, and is to be multiplied by both coverages. The adsorbate's atoms vibrate harmonically on a rigid slab, with imaginary modes and those under 50 cm⁻¹ raised to that, which understates the entropy of what is loosely bound.", "°C": [200, 300, 400], "forward": {"rev-vdW-DF2_zero_point_change_to_the_top_eV": -0.01, "rev-vdW-DF2_prefactor_over_the_top_at_300_°C_per_s": "6.1e+12", "log10_rate_constant_per_s": {"rev-vdW-DF2": [11.5, 11.7, 11.9], "r²SCAN+rVV10": [9.9, 10.4, 10.8], "optB88-vdW": [10.6, 11.0, 11.3], "RPBE": [10.1, 10.6, 10.9], "range": [1.6, 1.3, 1.1], "range_without_RPBE": [1.6, 1.3, 1.1]}}, "backward": {"rev-vdW-DF2_zero_point_change_to_the_top_eV": -0.02, "rev-vdW-DF2_prefactor_over_the_top_at_300_°C_per_s": "2.7e+12", "log10_rate_constant_per_s": {"rev-vdW-DF2": [0.0, 2.2, 3.7], "r²SCAN+rVV10": [-0.9, 1.5, 3.1], "optB88-vdW": [-0.7, 1.6, 3.3], "RPBE": [-1.5, 1.0, 2.7], "range": [1.5, 1.2, 1.0], "range_without_RPBE": [0.9, 0.7, 0.6]}}}, "in_rev-vdW-DF2": {"apart": {"Co(CH2CHCH2)(CO)*": "Co to 2 Co and 2 Si; C to 1 Co; C to 1 Co and 1 Si", "Co(CH2CHCH2)*": "Co to 4 Co and 6 Si; C to 1 Si", "CO*": "C to 1 Co"}, "along_the_path": {"before": {"eV_against_the_top_on_the_structures_mesh": -0.01, "parting_Co1–C10_Å": 1.94, "bonded": "Co to 2 Co and 4 Si; C to 1 Co (×3)"}, "top": {"eV_against_the_top_on_the_structures_mesh": 0.0, "parting_Co1–C10_Å": 2.12, "bonded": "Co to 2 Co and 4 Si; C to 1 Co (×3)"}, "after": {"eV_against_the_top_on_the_structures_mesh": -1.0, "parting_Co1–C10_Å": 3.6, "bonded": "Co to 4 Co and 6 Si; C to 1 Co (×3)"}}, "at_the_top": {"bonds_to_the_slab_Å": {"Co1–Si(s)": [2.27, 2.28, 2.67, 2.71], "Co1–Co(s)": [2.57, 2.71], "C2–Co(s)": [2.14], "C5–Co(s)": [2.12], "C10–Co(s)": [1.84]}, "own_bonds_Å": {"C2–C5": 1.42, "Co1–C7": 2.05, "C5–C7": 1.46, "Co1–C10": 2.12, "C10–O11": 1.17}, "bader_charge_e": -0.49, "bader_charges_e": {"Co1": 0.08, "C2": -0.18, "C5": -0.1, "C7": -0.12, "C10": 0.73, "O11": -1.09}, "work_function_eV": {"clean": 5.09, "with_it": 4.91}, "d_band_centre_of_the_bonded_atoms_when_clean_eV": -1.17, "largest_move_of_a_slab_atom_Å": 0.23, "wavenumbers_cm-1": "141i 66 95 107 137 164 175 206 261 290 396 414 425 435 512 686 776 900 913 941 980 1027 1170 1209 1363 1422 1447 1843 2985 2996 3031 3073 3093", "structure_Å": "Co1 0.00 0.00 0.66; C2 3.27 0.96 2.14; H3 3.53 -0.07 2.41; H4 4.05 1.69 2.33; C5 1.92 1.35 2.28; H6 1.72 2.41 2.47; C7 0.80 0.43 2.50; H8 -0.02 0.89 3.05; H9 1.08 -0.54 2.92; C10 -1.74 -0.50 1.78; O11 -1.88 -0.66 2.93; Co(s) -2.45 -0.48 0.08; Co(s) 2.37 1.22 0.21; Si(s) -0.64 -2.08 0.02; Si(s) -1.86 1.80 -0.01; Si(s) 1.88 -1.13 0.02; Si(s) 0.47 2.58 -0.03"}}, "run_times": ["a search for a fragment's poses with the learned potential PET-MAD (101 atoms): 1,790 s on 16 vCPUs (Intel Xeon).", "a search for a step's saddles with the learned potential PET-MAD (101 atoms): 1,982 s on 16 vCPUs (Intel Xeon).", "rev-vdW-DF2 search for a saddle and its ends in our DFT code, with the learned potential PET-MAD choosing the steps, 2 runs (101 atoms): 445 to 2,520 s each on 16 vCPUs (AMD EPYC, Intel Xeon).", "rev-vdW-DF2 relaxation of a slab in our DFT code (90 atoms): 25 s on 16 vCPUs (AMD EPYC).", "rev-vdW-DF2 single point on a slab in our DFT code, with a search for lower electronic states, 3 runs (90 to 101 atoms): 59 to 470 s each on 16 vCPUs (AMD EPYC, Intel Xeon).", "r²SCAN+rVV10 single point on a slab in our DFT code, with a search for lower electronic states, 2 runs (90 to 101 atoms): 132 to 172 s each on 16 vCPUs (AMD EPYC).", "optB88-vdW single point on a slab in our DFT code, with a search for lower electronic states, 2 runs (90 to 101 atoms): 50 to 154 s each on 16 vCPUs (AMD EPYC, Intel Xeon).", "RPBE single point on a slab in our DFT code, with a search for lower electronic states, 2 runs (90 to 101 atoms): 38 to 49 s each on 16 vCPUs (AMD EPYC).", "searches for saddles and their ends with a learned potential, and not DFT (101 atoms): 37 s on one shared H100.", "rev-vdW-DF2 force constants of an adsorbate by finite differences in our DFT code, 2 runs (101 atoms): 784 to 1,158 s each on 16 vCPUs (Intel Xeon)."]}